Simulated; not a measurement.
{"material": "VPt on AlSb(110)", "family": "metallic compounds on III–V and II–VI semiconductors", "design": {"semiconductor": "AlSb", "face": "(110)", "contact": "VPt"}, "name": "VPt on AlSb(110)", "semiconductor": "AlSb", "semiconductor_face": "(110)", "contact": "VPt", "contact_structure": "relaxed from COD 1538690", "contact_space_group": "P4/mmm", "spin": "none, so any magnetic order is left out", "terminating_element": null, "segregated_element": null, "method": "Periodic cells of alternating semiconductor and contact, each with two interfaces and its own orientation of the contact, which takes the strain. The learned potential PET-MAD chose each cell's endings and arrangement. Our DFT code then relaxed all but the semiconductor's middle in r²SCAN (PAW, 480 eV). A barrier joins r²SCAN's Fermi level to the bulk's HSE06 band edges through the electrostatic potential in that middle, with spin–orbit coupling in the valence edge. It and the interface energy are means of the cell's two interfaces. The interface energy is against the bulk semiconductor and the strained contact, whose strain energy is the learned potential's, at the chemical potentials given, which are in the middle of any range that is left free, and against the pure element for any added atoms. That with no reservoir has each cell at the potentials that favour it least, of those that the two crystals allow. A relaxation has settled once its forces are under 0.12 eV/Å and the next step promises under 0.03 eV, or once they are under 0.35 eV/Å and two steps have gained under 0.03 eV.", "check_against_measurements": {"summary": "This method failed its comparison with measurements on such contacts. Against 47 published barriers of cleanly laid contacts on III–V crystals, nearly all pure metals and two on an antimony-covered face, it was 0.30 eV off (root mean square), and 0.19 eV too low on average. The difference between two contacts on one crystal was 0.22 eV off, which is worse than the 0.17 eV of predicting none, though the difference between two semiconductors under one metal did beat that. These compounds, the ordered alloys and interface energies are unchecked. So these values are this method's, and aren't known to be a real contact's.", "properties": {}}, "notes": ["every interface is clean and at 0 K; the search lets the outer 3 to 4 Å of each crystal mix, which for a reactive metal can take up most or all of the contact, as that may be only 11 Å thick", "the search is short and can miss the lowest arrangement, and the barriers have no image lowering or band bending", "the k-mesh is shifted to leave out the zone's centre, so states at a band's very edge aren't sampled; a negative barrier means that the Fermi level lies in the band, and its size is rough", "VASP supplied the band edges' small steps from the k-mesh to the true extrema, and the spin–orbit shift"], "caution": "Some of these results are doubtful; see the notes after them.", "electron_barrier_eV": 1.06, "hole_barrier_eV": 0.51, "hse06_band_gap_eV": 1.57, "interface_energy_J_per_m2": 0.38, "interface_energy_with_no_reservoir_J_per_m2": 1.13, "values_are": "means over the cells", "cells_without_a_result": 0, "barrier_standard_error_eV": 0.13, "barrier_standard_error_is": "from the difference between a cell's two interfaces", "chemical_potentials_against_the_elements_eV": {"Al": -0.27, "Sb": -0.27, "V": -0.62, "Pt": -0.62}, "cells": [{"contact_face": "(100)", "contact_strains_percent": [-0.3, -2.6], "area_angstrom2": 81.0, "formula": "Al41Pt50Sb36V40", "electron_barrier_eV": 1.09, "hole_barrier_eV": 0.48, "interface_energy_J_per_m2": 0.38, "rough_electron_barriers_at_the_semiconductors_upper_and_lower_faces_from_the_field_in_its_middle_eV": [1.17, 1.02], "k_mesh": [4, 4, 1], "largest_force_eV_per_angstrom": 0.112, "relaxation_settled": true, "thickest_mixed_layer_angstrom": 2.4, "contact_atoms": 90, "contact_atoms_over_3.6_angstrom_from_the_semiconductors": 55, "structure_from_the_learned_potential": {"lattice_angstrom": [[4.37, 6.18, 0.0], [-8.74, 6.18, 0.0], [-4.581, -0.054, 42.27]], "species": ["Pt", "Pt", "Pt", "Pt", "Pt", "Pt", "Pt", "Pt", "V", "V", "V", "V", "V", "V", "V", "V", "Pt", "Pt", "Pt", "Pt", "Pt", "Al", "Pt", "Pt", "Al", "Al", "Al", "Sb", "Sb", "Pt", "Al", "Al", "Sb", "Al", "Sb", "Al", "Sb", "Sb", "Sb", "Al", "Al", "Sb", "Al", "Al", "Sb", "Al", "Sb", "Al", "Sb", "Al", "Al", "Al", "Sb", "Sb", "Sb", "Al", "Al", "Al", "Sb", "Sb", "Sb", "Al", "Al", "Al", "Sb", "Sb", "Sb", "Al", "Al", "Al", "Sb", "Sb", "Sb", "Al", "Al", "Al", "Sb", "Sb", "Sb", "Al", "Al", "Al", "Sb", "Sb", "Sb", "Al", "Sb", "Al", "Sb", "Sb", "Al", "Al", "Sb", "Sb", "Pt", "Al", "Sb", "Al", "Pt", "Sb", "Pt", "Al", "Al", "Al", "Pt", "Pt", "Pt", "Pt", "Pt", "Pt", "Pt", "V", "V", "V", "V", "V", "V", "V", "V", "Pt", "Pt", "Pt", "Pt", "Pt", "Pt", "Pt", "Pt", "V", "V", "V", "V", "V", "V", "V", "V", "Pt", "Pt", "Pt", "Pt", "Pt", "Pt", "Pt", "Pt", "V", "V", "V", "V", "V", "V", "V", "V", "Pt", "Pt", "Pt", "Pt", "Pt", "Pt", "Pt", "Pt", "V", "V", "V", "V", "V", "V", "V", "V"], "cartesian_positions_angstrom": [[-1.49, 8.38, -18.69], [0.697, 6.825, -18.651], [-5.873, 6.802, -18.626], [-1.488, 3.751, -18.62], [0.69, 2.181, -18.607], [2.89, 5.283, -18.592], [-3.687, 5.275, -18.585], [-3.66, 9.938, -18.569], [-1.488, 1.409, -17.41], [-3.625, 7.588, -17.396], [-5.914, 9.163, -17.382], [-3.73, 2.986, -17.387], [-1.412, 6.06, -17.326], [0.693, 4.5, -17.277], [-5.907, 4.51, -17.211], [-8.025, 6.038, -17.198], [-1.484, 8.323, -15.952], [0.783, 6.928, -15.904], [-5.664, 6.962, -15.902], [-1.663, 3.706, -15.87], [0.663, 2.183, -15.809], [-3.493, 5.465, -15.794], [2.849, 5.223, -15.766], [-3.845, 9.631, -15.734], [-1.444, 1.396, -14.678], [-3.709, 2.905, -14.508], [-5.994, 9.085, -14.462], [0.335, 4.739, -14.394], [-7.833, 5.81, -14.38], [-5.325, 4.676, -14.313], [-2.374, 8.935, -13.8], [-4.688, 5.814, -12.264], [2.045, 7.824, -12.067], [-0.0, 6.085, -11.96], [-6.312, 8.002, -11.941], [0.128, 0.435, -11.884], [-2.392, 7.289, -11.81], [-4.256, 10.942, -9.894], [-4.47, 4.543, -9.877], [-2.239, 9.133, -9.832], [-2.217, 3.129, -9.814], [0.026, 4.588, -9.78], [-6.43, 9.406, -9.748], [-4.402, 6.113, -7.684], [2.191, 7.716, -7.666], [-8.693, 6.217, -7.639], [-6.505, 7.758, -7.647], [-0.017, 6.196, -7.63], [-2.236, 7.684, -7.61], [-2.185, 9.27, -5.463], [-6.555, 9.27, -5.463], [-2.185, 3.09, -5.463], [-4.37, 4.635, -5.463], [-4.37, 10.816, -5.463], [0.0, 4.635, -5.463], [-4.37, 6.18, -3.278], [-4.37, 12.361, -3.278], [0.0, 6.18, -3.278], [-2.185, 7.725, -3.278], [-6.555, 7.725, -3.278], [2.185, 7.725, -3.278], [-2.185, 9.27, -1.092], [-6.555, 9.27, -1.092], [-2.185, 3.09, -1.092], [-4.37, 4.635, -1.092], [-4.37, 10.816, -1.092], [0.0, 4.635, -1.092], [-4.37, 6.18, 1.092], [-8.74, 6.18, 1.092], [0.0, 6.18, 1.092], [-2.185, 7.725, 1.092], [-6.555, 7.725, 1.092], [2.185, 7.725, 1.092], [-2.185, 9.27, 3.278], [-6.555, 9.27, 3.278], [-2.185, 3.09, 3.278], [-4.37, 4.635, 3.278], [-4.37, 10.816, 3.278], [0.0, 4.635, 3.278], [-4.37, 6.18, 5.463], [-8.74, 6.18, 5.463], [0.0, 6.18, 5.463], [-2.185, 7.725, 5.463], [-6.555, 7.725, 5.463], [2.185, 7.725, 5.463], [-2.248, 9.476, 7.4], [-4.222, 4.379, 7.433], [2.189, 3.258, 7.563], [-4.387, 11.009, 7.708], [-0.069, 4.687, 7.748], [-1.929, 2.785, 7.891], [-4.758, 6.104, 9.314], [-2.92, 7.998, 9.426], [-6.924, 8.416, 10.129], [-0.839, 2.178, 10.136], [-4.326, 12.117, 10.263], [1.198, 7.156, 10.261], [-0.215, 4.676, 10.627], [-6.273, 6.044, 11.156], [-3.906, 4.422, 11.331], [2.271, 4.904, 11.463], [-4.014, 9.279, 11.496], [-1.48, 7.421, 11.523], [2.922, 7.12, 12.577], [-1.674, 5.252, 12.662], [0.224, 3.328, 12.705], [-6.051, 8.407, 12.718], [-1.784, 9.761, 12.723], [0.59, 8.252, 12.733], [-3.84, 6.88, 12.756], [-3.972, 11.464, 12.779], [0.526, 5.918, 13.967], [-6.064, 6.001, 14.031], [2.611, 4.456, 14.084], [-3.911, 4.48, 14.153], [-1.685, 7.526, 14.214], [-3.898, 9.101, 14.25], [0.564, 1.317, 14.304], [-1.75, 2.974, 14.306], [2.65, 6.746, 15.421], [-1.684, 5.244, 15.466], [0.473, 8.292, 15.466], [0.503, 3.706, 15.473], [-6.067, 8.321, 15.473], [-1.688, 9.883, 15.486], [-3.897, 11.398, 15.497], [-3.897, 6.758, 15.503], [0.486, 5.998, 16.845], [-1.698, 2.903, 16.861], [-1.708, 7.55, 16.852], [-3.872, 4.441, 16.849], [-3.882, 9.088, 16.869], [-6.079, 6.0, 16.856], [2.672, 4.453, 16.87], [0.475, 1.364, 16.862], [2.664, 6.766, 18.2], [0.488, 3.688, 18.211], [0.483, 8.309, 18.204], [-1.694, 5.232, 18.212], [-1.696, 9.865, 18.213], [-3.886, 6.766, 18.211], [-3.885, 11.409, 18.216], [-6.071, 8.315, 18.201], [0.481, 6.0, 19.569], [-1.701, 2.907, 19.558], [-1.7, 7.543, 19.566], [-3.879, 4.448, 19.563], [-3.882, 9.087, 19.564], [-6.072, 5.998, 19.566], [2.671, 4.453, 19.565], [0.478, 1.366, 19.56], [2.668, 6.769, 20.918], [0.484, 3.686, 20.93], [0.487, 8.317, 20.921], [-1.7, 5.224, 20.929], [-1.696, 9.866, 20.921], [-3.886, 6.766, 20.908], [-3.885, 11.409, 20.926], [-6.072, 8.319, 20.894], [0.483, 5.996, 22.282], [-1.698, 2.906, 22.28], [-1.697, 7.542, 22.266], [-3.878, 4.446, 22.287], [-3.883, 9.092, 22.257], [-6.081, 6.002, 22.267], [2.672, 4.455, 22.276], [0.477, 1.368, 22.26]]}, "structure_relaxed_in_r2scan": {"lattice_angstrom": [[4.37, 6.18, 0.0], [-8.74, 6.18, 0.0], [-4.566, -0.069, 42.269]], "species": ["Pt", "Pt", "Pt", "Pt", "Pt", "Pt", "Pt", "Pt", "V", "V", "V", "V", "V", "V", "V", "V", "Pt", "Pt", "Pt", "Pt", "Pt", "Al", "Pt", "Pt", "Al", "Al", "Al", "Sb", "Sb", "Pt", "Al", "Al", "Sb", "Al", "Sb", "Al", "Sb", "Sb", "Sb", "Al", "Al", "Sb", "Al", "Al", "Sb", "Al", "Sb", "Al", "Sb", "Al", "Al", "Al", "Sb", "Sb", "Sb", "Al", "Al", "Al", "Sb", "Sb", "Sb", "Al", "Al", "Al", "Sb", "Sb", "Sb", "Al", "Al", "Al", "Sb", "Sb", "Sb", "Al", "Al", "Al", "Sb", "Sb", "Sb", "Al", "Al", "Al", "Sb", "Sb", "Sb", "Al", "Sb", "Al", "Sb", "Sb", "Al", "Al", "Sb", "Sb", "Pt", "Al", "Sb", "Al", "Pt", "Sb", "Pt", "Al", "Al", "Al", "Pt", "Pt", "Pt", "Pt", "Pt", "Pt", "Pt", "V", "V", "V", "V", "V", "V", "V", "V", "Pt", "Pt", "Pt", "Pt", "Pt", "Pt", "Pt", "Pt", "V", "V", "V", "V", "V", "V", "V", "V", "Pt", "Pt", "Pt", "Pt", "Pt", "Pt", "Pt", "Pt", "V", "V", "V", "V", "V", "V", "V", "V", "Pt", "Pt", "Pt", "Pt", "Pt", "Pt", "Pt", "Pt", "V", "V", "V", "V", "V", "V", "V", "V"], "cartesian_positions_angstrom": [[-1.508, 8.382, -18.706], [0.675, 6.828, -18.679], [-5.863, 6.84, -18.638], [-1.495, 3.77, -18.636], [0.69, 2.215, -18.618], [2.862, 5.284, -18.608], [-3.684, 5.3, -18.615], [-3.68, 9.943, -18.59], [-1.497, 1.418, -17.405], [-3.644, 7.607, -17.376], [-5.888, 9.161, -17.368], [-3.727, 2.998, -17.376], [-1.454, 6.11, -17.31], [0.669, 4.532, -17.292], [-5.883, 4.512, -17.274], [-8.069, 6.081, -17.255], [-1.5, 8.355, -15.965], [0.752, 6.954, -15.93], [-5.732, 6.901, -15.925], [-1.684, 3.773, -15.895], [0.648, 2.231, -15.824], [-3.568, 5.444, -15.824], [2.836, 5.245, -15.785], [-3.815, 9.693, -15.76], [-1.491, 1.461, -14.69], [-3.746, 2.921, -14.551], [-5.947, 9.062, -14.495], [0.358, 4.746, -14.406], [-7.883, 5.856, -14.402], [-5.359, 4.69, -14.267], [-2.399, 8.932, -13.796], [-4.698, 5.777, -12.211], [2.121, 7.778, -12.042], [0.039, 6.072, -11.977], [-6.296, 8.004, -11.95], [0.178, 0.39, -11.861], [-2.378, 7.252, -11.832], [-4.231, 10.909, -9.876], [-4.459, 4.515, -9.841], [-2.22, 9.093, -9.828], [-2.199, 3.116, -9.806], [0.032, 4.592, -9.78], [-6.43, 9.4, -9.744], [-4.398, 6.109, -7.676], [2.202, 7.711, -7.656], [-8.682, 6.208, -7.643], [-6.5, 7.755, -7.642], [-0.005, 6.189, -7.635], [-2.228, 7.668, -7.6], [-2.185, 9.27, -5.463], [-6.555, 9.27, -5.463], [-2.185, 3.09, -5.463], [-4.37, 4.635, -5.463], [-4.37, 10.816, -5.463], [0.0, 4.635, -5.463], [-4.37, 6.18, -3.278], [-4.37, 12.361, -3.278], [0.0, 6.18, -3.278], [-2.185, 7.725, -3.278], [-6.555, 7.725, -3.278], [2.185, 7.725, -3.278], [-2.185, 9.27, -1.092], [-6.555, 9.27, -1.092], [-2.185, 3.09, -1.092], [-4.37, 4.635, -1.092], [-4.37, 10.816, -1.092], [0.0, 4.635, -1.092], [-4.37, 6.18, 1.092], [-8.74, 6.18, 1.092], [0.0, 6.18, 1.092], [-2.185, 7.725, 1.092], [-6.555, 7.725, 1.092], [2.185, 7.725, 1.092], [-2.185, 9.27, 3.278], [-6.555, 9.27, 3.278], [-2.185, 3.09, 3.278], [-4.37, 4.635, 3.278], [-4.37, 10.816, 3.278], [0.0, 4.635, 3.278], [-4.37, 6.18, 5.463], [-8.74, 6.18, 5.463], [0.0, 6.18, 5.463], [-2.185, 7.725, 5.463], [-6.555, 7.725, 5.463], [2.185, 7.725, 5.463], [-2.238, 9.486, 7.395], [-4.214, 4.381, 7.432], [2.201, 3.251, 7.575], [-4.384, 11.02, 7.717], [-0.074, 4.665, 7.754], [-1.924, 2.761, 7.877], [-4.777, 6.106, 9.299], [-2.948, 7.996, 9.399], [-6.925, 8.437, 10.119], [-0.844, 2.147, 10.151], [-4.308, 12.094, 10.274], [1.159, 7.16, 10.281], [-0.203, 4.689, 10.632], [-6.296, 6.084, 11.164], [-3.933, 4.471, 11.355], [2.291, 4.87, 11.442], [-3.969, 9.251, 11.511], [-1.521, 7.43, 11.525], [2.895, 7.054, 12.595], [-1.668, 5.245, 12.693], [0.277, 3.402, 12.743], [-6.055, 8.417, 12.758], [-1.764, 9.773, 12.747], [0.621, 8.226, 12.752], [-3.859, 6.869, 12.796], [-3.977, 11.469, 12.768], [0.486, 5.961, 14.037], [-6.089, 6.01, 14.032], [2.617, 4.461, 14.127], [-3.9, 4.477, 14.174], [-1.698, 7.552, 14.23], [-3.866, 9.088, 14.254], [0.559, 1.344, 14.286], [-1.715, 2.958, 14.286], [2.672, 6.777, 15.425], [-1.695, 5.232, 15.48], [0.488, 8.314, 15.472], [0.496, 3.698, 15.496], [-6.061, 8.324, 15.485], [-1.681, 9.892, 15.505], [-3.895, 11.407, 15.485], [-3.889, 6.765, 15.524], [0.496, 6.005, 16.81], [-1.695, 2.903, 16.841], [-1.698, 7.555, 16.832], [-3.873, 4.446, 16.851], [-3.871, 9.093, 16.853], [-6.075, 6.006, 16.841], [2.675, 4.466, 16.846], [0.482, 1.363, 16.833], [2.672, 6.778, 18.197], [0.491, 3.689, 18.208], [0.493, 8.318, 18.206], [-1.694, 5.228, 18.209], [-1.692, 9.87, 18.215], [-3.887, 6.765, 18.21], [-3.881, 11.415, 18.199], [-6.064, 8.322, 18.194], [0.479, 6.008, 19.542], [-1.695, 2.911, 19.579], [-1.701, 7.548, 19.547], [-3.874, 4.452, 19.561], [-3.869, 9.086, 19.546], [-6.07, 6.004, 19.552], [2.676, 4.457, 19.541], [0.481, 1.372, 19.565], [2.662, 6.762, 20.915], [0.495, 3.698, 20.924], [0.486, 8.31, 20.918], [-1.692, 5.231, 20.925], [-1.696, 9.864, 20.915], [-3.881, 6.774, 20.9], [-3.886, 11.405, 20.908], [-6.063, 8.33, 20.885], [0.478, 6.008, 22.35], [-1.693, 2.908, 22.295], [-1.7, 7.554, 22.306], [-3.881, 4.449, 22.301], [-3.87, 9.093, 22.284], [-6.078, 5.999, 22.272], [2.687, 4.453, 22.317], [0.482, 1.37, 22.268]]}}, {"contact_face": "(001)", "contact_strains_percent": [2.9, -2.9], "area_angstrom2": 108.0, "formula": "Al50Pt61Sb48V45", "electron_barrier_eV": 1.03, "hole_barrier_eV": 0.54, "interface_energy_J_per_m2": 0.37, "rough_electron_barriers_at_the_semiconductors_upper_and_lower_faces_from_the_field_in_its_middle_eV": [1.28, 0.77], "k_mesh": [4, 2, 1], "largest_force_eV_per_angstrom": 0.067, "relaxation_settled": true, "thickest_mixed_layer_angstrom": 3.3, "contact_atoms": 106, "contact_atoms_over_3.6_angstrom_from_the_semiconductors": 67, "structure_from_the_learned_potential": {"lattice_angstrom": [[-8.74, 0.0, 0.0], [-4.37, -12.361, 0.0], [-0.641, -1.479, 39.675]], "species": ["V", "V", "V", "V", "V", "V", "V", "V", "V", "V", "V", "V", "V", "V", "V", "Pt", "Pt", "Pt", "Pt", "Pt", "Pt", "Pt", "Pt", "Pt", "Pt", "Pt", "Pt", "Pt", "Pt", "Pt", "Al", "Al", "Al", "Al", "Al", "Al", "Sb", "Sb", "Sb", "Sb", "Sb", "Al", "Sb", "Sb", "Al", "Sb", "Al", "Al", "Sb", "Al", "Sb", "Al", "Al", "Sb", "Al", "Sb", "Al", "Al", "Al", "Al", "Sb", "Sb", "Sb", "Sb", "Al", "Al", "Al", "Al", "Sb", "Sb", "Sb", "Sb", "Al", "Al", "Al", "Al", "Sb", "Sb", "Sb", "Sb", "Al", "Al", "Al", "Al", "Sb", "Sb", "Sb", "Sb", "Al", "Al", "Al", "Al", "Sb", "Sb", "Sb", "Sb", "Al", "Al", "Al", "Al", "Sb", "Sb", "Sb", "Sb", "Al", "Sb", "Sb", "Al", "Al", "Al", "Sb", "Sb", "Sb", "Al", "Al", "Sb", "Sb", "Sb", "Pt", "Pt", "Sb", "Sb", "Al", "Sb", "Al", "Al", "Al", "Al", "Al", "Sb", "Pt", "Pt", "Pt", "Pt", "Pt", "Pt", "Pt", "Pt", "Pt", "Pt", "Pt", "Pt", "Pt", "Pt", "V", "V", "V", "V", "V", "V", "V", "V", "V", "V", "V", "V", "V", "V", "V", "Pt", "Pt", "Pt", "Pt", "Pt", "Pt", "Pt", "Pt", "Pt", "Pt", "Pt", "Pt", "Pt", "Pt", "Pt", "V", "V", "V", "V", "V", "V", "V", "V", "V", "V", "V", "V", "V", "V", "V", "Pt", "Pt", "Pt", "Pt", "Pt", "Pt", "Pt", "Pt", "Pt", "Pt", "Pt", "Pt", "Pt", "Pt", "Pt"], "cartesian_positions_angstrom": [[-5.242, -8.843, -16.138], [-3.571, -5.562, -16.128], [-6.163, -6.359, -16.088], [-7.115, -12.145, -16.062], [-4.448, -3.089, -16.075], [-10.508, -10.516, -16.059], [-7.015, -3.869, -16.094], [-7.971, -9.67, -16.056], [-8.828, -7.181, -16.073], [-4.347, -11.312, -16.043], [-1.758, -2.251, -16.048], [-9.665, -4.744, -16.072], [-11.376, -8.027, -16.054], [-5.376, -0.611, -16.002], [-7.885, -1.407, -15.982], [-6.149, -10.467, -14.302], [-4.407, -7.196, -14.209], [-5.268, -4.737, -14.236], [-3.58, -1.458, -14.223], [-7.038, -8.005, -14.191], [-2.698, -3.939, -14.211], [-3.543, -9.658, -14.136], [-9.648, -8.83, -14.123], [-7.908, -5.524, -14.183], [-0.948, -0.561, -14.05], [-8.826, -3.082, -14.135], [-10.546, -6.369, -14.123], [-11.396, -12.132, -14.006], [-8.728, -11.294, -13.964], [-6.195, -2.309, -13.924], [-5.333, -8.829, -12.513], [-8.725, -7.159, -12.465], [-1.987, -2.266, -12.501], [-7.994, -1.372, -12.382], [-5.076, -0.735, -12.346], [-4.409, -5.962, -12.083], [-10.654, -10.308, -12.134], [-6.745, -4.357, -12.01], [-6.777, -11.508, -11.947], [-10.734, -4.96, -11.681], [-4.397, -7.703, -9.886], [-6.525, -9.421, -9.945], [-8.615, -7.748, -9.856], [-4.502, -1.522, -9.82], [-2.214, -2.962, -9.795], [-8.689, -1.512, -9.786], [-10.872, -9.142, -9.712], [-6.612, -3.126, -9.594], [-6.542, -10.814, -7.669], [-4.357, -6.204, -7.642], [-2.192, -4.621, -7.679], [-8.762, -6.198, -7.661], [-8.737, -12.338, -7.637], [-10.915, -10.801, -7.644], [-13.099, -12.315, -7.614], [-6.558, -4.739, -7.548], [-6.555, -3.09, -5.463], [-2.185, -3.09, -5.463], [-6.555, -9.27, -5.463], [-10.925, -9.27, -5.463], [-8.74, -7.725, -5.463], [-4.37, -7.725, -5.463], [-4.37, -1.545, -5.463], [-8.74, -1.545, -5.463], [-4.37, 0.0, -3.278], [0.0, 0.0, -3.278], [-4.37, -6.18, -3.278], [-8.74, -6.18, -3.278], [-6.555, -4.635, -3.278], [-2.185, -4.635, -3.278], [-6.555, -10.816, -3.278], [-10.925, -10.816, -3.278], [-6.555, -9.27, -1.092], [-10.925, -9.27, -1.092], [-2.185, -3.09, -1.092], [-6.555, -3.09, -1.092], [-4.37, -1.545, -1.092], [-8.74, -1.545, -1.092], [-4.37, -7.725, -1.092], [-8.74, -7.725, -1.092], [-4.37, -6.18, 1.092], [-8.74, -6.18, 1.092], [0.0, 0.0, 1.092], [-4.37, 0.0, 1.092], [-6.555, -10.816, 1.092], [-10.925, -10.816, 1.092], [-2.185, -4.635, 1.092], [-6.555, -4.635, 1.092], [-2.185, -3.09, 3.278], [-6.555, -3.09, 3.278], [-10.925, -9.27, 3.278], [-6.555, -9.27, 3.278], [-4.37, -7.725, 3.278], [-8.74, -7.725, 3.278], [-8.74, -1.545, 3.278], [-4.37, -1.545, 3.278], [0.0, 0.0, 5.463], [-4.37, 0.0, 5.463], [-8.74, -6.18, 5.463], [-4.37, -6.18, 5.463], [-2.185, -4.635, 5.463], [-6.555, -4.635, 5.463], [-10.925, -10.816, 5.463], [-6.555, -10.816, 5.463], [-6.7, -9.04, 7.376], [-8.729, -1.552, 7.614], [-4.38, -7.742, 7.64], [-6.505, -3.035, 7.634], [-2.147, -3.106, 7.664], [-10.919, -9.304, 7.68], [-8.845, -7.594, 7.743], [-4.321, -1.501, 7.782], [-6.866, -10.768, 9.356], [-4.201, -5.823, 9.479], [-4.624, -12.233, 9.664], [-1.759, -4.788, 9.791], [-11.013, -10.936, 9.87], [-6.34, -4.297, 9.994], [-4.402, -0.151, 10.2], [-8.443, -6.551, 10.247], [-6.746, -8.575, 11.21], [-2.07, -0.936, 11.463], [-5.136, -2.075, 11.649], [-4.193, -6.861, 11.96], [-9.38, -7.943, 12.016], [-11.882, -9.757, 12.179], [-8.662, -11.217, 12.224], [-2.363, -3.784, 12.219], [-7.798, -5.361, 12.264], [-7.711, -1.262, 13.359], [-7.715, -9.429, 13.63], [-11.132, -7.854, 13.752], [-5.071, -8.719, 13.762], [-4.198, -2.924, 13.814], [-6.802, -11.946, 13.865], [-1.557, -2.052, 13.93], [-5.93, -6.176, 13.93], [-6.809, -3.676, 13.954], [-5.097, -0.481, 13.985], [-3.281, -5.371, 13.978], [-4.185, -11.206, 13.977], [-10.303, -10.358, 14.015], [-9.419, -4.524, 14.034], [-8.545, -6.977, 14.153], [-5.967, -10.296, 15.778], [-3.3, -1.249, 15.8], [-8.456, -11.124, 15.793], [-12.132, -9.494, 15.798], [-6.734, -7.868, 15.813], [-5.036, -4.543, 15.828], [-8.517, -2.808, 15.83], [-4.204, -7.084, 15.822], [-11.234, -12.03, 15.839], [-9.441, -8.704, 15.824], [-10.394, -6.221, 15.848], [-5.943, -2.082, 15.868], [-2.479, -3.687, 15.864], [-0.711, -0.452, 15.869], [-7.56, -5.31, 15.886], [-10.312, -10.326, 17.733], [-7.688, -9.495, 17.754], [-5.064, -8.675, 17.782], [-11.183, -7.853, 17.759], [-7.68, -1.251, 17.833], [-5.051, -0.423, 17.753], [-6.806, -11.964, 17.763], [-4.191, -11.142, 17.773], [-9.421, -4.539, 17.736], [-6.797, -3.717, 17.81], [-4.181, -2.894, 17.776], [-1.564, -2.074, 17.792], [-8.554, -7.018, 17.735], [-5.925, -6.196, 17.789], [-3.308, -5.372, 17.776], [-8.564, -11.144, 19.719], [-5.96, -10.335, 19.715], [-12.033, -9.501, 19.708], [-9.427, -8.674, 19.703], [-5.908, -2.063, 19.734], [-3.309, -1.254, 19.728], [-0.71, -0.435, 19.737], [-11.16, -11.959, 19.717], [-7.712, -5.38, 19.715], [-5.048, -4.537, 19.726], [-2.431, -3.724, 19.734], [-8.582, -2.917, 19.735], [-6.835, -7.858, 19.71], [-4.163, -7.02, 19.712], [-10.29, -6.19, 19.71], [-10.304, -10.321, 21.661], [-7.687, -9.497, 21.671], [-5.058, -8.672, 21.624], [-11.174, -7.847, 21.656], [-7.68, -1.256, 21.68], [-5.065, -0.434, 21.685], [-6.811, -11.97, 21.683], [-4.18, -11.145, 21.651], [-9.426, -4.546, 21.693], [-6.809, -3.722, 21.664], [-4.186, -2.901, 21.687], [-1.562, -2.076, 21.71], [-8.555, -7.021, 21.666], [-5.936, -6.197, 21.634], [-3.306, -5.37, 21.67]]}, "structure_relaxed_in_r2scan": {"lattice_angstrom": [[-8.74, 0.0, 0.0], [-4.37, -12.361, 0.0], [-0.643, -1.5, 39.704]], "species": ["V", "V", "V", "V", "V", "V", "V", "V", "V", "V", "V", "V", "V", "V", "V", "Pt", "Pt", "Pt", "Pt", "Pt", "Pt", "Pt", "Pt", "Pt", "Pt", "Pt", "Pt", "Pt", "Pt", "Pt", "Al", "Al", "Al", "Al", "Al", "Al", "Sb", "Sb", "Sb", "Sb", "Sb", "Al", "Sb", "Sb", "Al", "Sb", "Al", "Al", "Sb", "Al", "Sb", "Al", "Al", "Sb", "Al", "Sb", "Al", "Al", "Al", "Al", "Sb", "Sb", "Sb", "Sb", "Al", "Al", "Al", "Al", "Sb", "Sb", "Sb", "Sb", "Al", "Al", "Al", "Al", "Sb", "Sb", "Sb", "Sb", "Al", "Al", "Al", "Al", "Sb", "Sb", "Sb", "Sb", "Al", "Al", "Al", "Al", "Sb", "Sb", "Sb", "Sb", "Al", "Al", "Al", "Al", "Sb", "Sb", "Sb", "Sb", "Al", "Sb", "Sb", "Al", "Al", "Al", "Sb", "Sb", "Sb", "Al", "Al", "Sb", "Sb", "Sb", "Pt", "Pt", "Sb", "Sb", "Al", "Sb", "Al", "Al", "Al", "Al", "Al", "Sb", "Pt", "Pt", "Pt", "Pt", "Pt", "Pt", "Pt", "Pt", "Pt", "Pt", "Pt", "Pt", "Pt", "Pt", "V", "V", "V", "V", "V", "V", "V", "V", "V", "V", "V", "V", "V", "V", "V", "Pt", "Pt", "Pt", "Pt", "Pt", "Pt", "Pt", "Pt", "Pt", "Pt", "Pt", "Pt", "Pt", "Pt", "Pt", "V", "V", "V", "V", "V", "V", "V", "V", "V", "V", "V", "V", "V", "V", "V", "Pt", "Pt", "Pt", "Pt", "Pt", "Pt", "Pt", "Pt", "Pt", "Pt", "Pt", "Pt", "Pt", "Pt", "Pt"], "cartesian_positions_angstrom": [[-5.274, -8.812, -16.202], [-3.581, -5.544, -16.192], [-6.16, -6.341, -16.134], [-7.097, -12.132, -16.16], [-4.396, -3.058, -16.127], [-10.509, -10.487, -16.148], [-7.022, -3.854, -16.155], [-7.937, -9.614, -16.126], [-8.806, -7.162, -16.122], [-4.369, -11.274, -16.131], [-1.747, -2.22, -16.112], [-9.652, -4.707, -16.135], [-11.382, -7.992, -16.107], [-5.338, -0.582, -16.086], [-7.883, -1.386, -16.071], [-6.168, -10.451, -14.39], [-4.418, -7.172, -14.303], [-5.255, -4.702, -14.312], [-3.543, -1.419, -14.308], [-7.051, -7.984, -14.251], [-2.661, -3.901, -14.302], [-3.562, -9.642, -14.28], [-9.673, -8.822, -14.25], [-7.91, -5.503, -14.286], [-0.926, -0.527, -14.15], [-8.784, -3.041, -14.218], [-10.542, -6.342, -14.239], [-11.385, -12.1, -14.171], [-8.75, -11.285, -14.159], [-6.158, -2.26, -14.041], [-5.338, -8.817, -12.605], [-8.753, -7.166, -12.546], [-1.954, -2.234, -12.588], [-7.968, -1.304, -12.463], [-5.018, -0.701, -12.417], [-4.462, -6.018, -12.138], [-10.7, -10.272, -12.227], [-6.81, -4.228, -12.139], [-6.746, -11.42, -11.999], [-10.807, -4.954, -11.748], [-4.41, -7.667, -9.873], [-6.518, -9.398, -9.963], [-8.639, -7.741, -9.902], [-4.487, -1.541, -9.864], [-2.207, -3.026, -9.807], [-8.699, -1.516, -9.83], [-10.893, -9.153, -9.755], [-6.612, -3.143, -9.646], [-6.555, -10.81, -7.676], [-4.356, -6.188, -7.624], [-2.179, -4.627, -7.657], [-8.752, -6.22, -7.682], [-8.745, -12.358, -7.663], [-10.925, -10.8, -7.658], [-13.113, -12.326, -7.632], [-6.564, -4.723, -7.564], [-6.555, -3.09, -5.463], [-2.185, -3.09, -5.463], [-6.555, -9.27, -5.463], [-10.925, -9.27, -5.463], [-8.74, -7.725, -5.463], [-4.37, -7.725, -5.463], [-4.37, -1.545, -5.463], [-8.74, -1.545, -5.463], [-4.37, 0.0, -3.278], [0.0, 0.0, -3.278], [-4.37, -6.18, -3.278], [-8.74, -6.18, -3.278], [-6.555, -4.635, -3.278], [-2.185, -4.635, -3.278], [-6.555, -10.816, -3.278], [-10.925, -10.816, -3.278], [-6.555, -9.27, -1.092], [-10.925, -9.27, -1.092], [-2.185, -3.09, -1.092], [-6.555, -3.09, -1.092], [-4.37, -1.545, -1.092], [-8.74, -1.545, -1.092], [-4.37, -7.725, -1.092], [-8.74, -7.725, -1.092], [-4.37, -6.18, 1.092], [-8.74, -6.18, 1.092], [0.0, 0.0, 1.092], [-4.37, 0.0, 1.092], [-6.555, -10.816, 1.092], [-10.925, -10.816, 1.092], [-2.185, -4.635, 1.092], [-6.555, -4.635, 1.092], [-2.185, -3.09, 3.278], [-6.555, -3.09, 3.278], [-10.925, -9.27, 3.278], [-6.555, -9.27, 3.278], [-4.37, -7.725, 3.278], [-8.74, -7.725, 3.278], [-8.74, -1.545, 3.278], [-4.37, -1.545, 3.278], [0.0, 0.0, 5.463], [-4.37, 0.0, 5.463], [-8.74, -6.18, 5.463], [-4.37, -6.18, 5.463], [-2.185, -4.635, 5.463], [-6.555, -4.635, 5.463], [-10.925, -10.816, 5.463], [-6.555, -10.816, 5.463], [-6.674, -9.044, 7.395], [-8.751, -1.56, 7.612], [-4.374, -7.721, 7.639], [-6.513, -3.03, 7.644], [-2.159, -3.131, 7.683], [-10.922, -9.311, 7.691], [-8.845, -7.616, 7.747], [-4.326, -1.503, 7.762], [-6.813, -10.768, 9.349], [-4.202, -5.83, 9.503], [-4.59, -12.239, 9.673], [-1.744, -4.83, 9.806], [-10.969, -10.964, 9.857], [-6.227, -4.158, 10.069], [-4.35, -0.152, 10.187], [-8.626, -6.8, 10.35], [-6.801, -8.606, 11.216], [-2.026, -0.922, 11.475], [-4.981, -2.103, 11.583], [-4.221, -6.875, 11.974], [-9.519, -8.283, 12.057], [-11.948, -9.756, 12.148], [-8.615, -11.227, 12.211], [-2.393, -3.802, 12.21], [-7.737, -5.315, 12.134], [-7.67, -1.262, 13.44], [-7.666, -9.447, 13.688], [-11.174, -7.853, 13.873], [-5.049, -8.703, 13.889], [-4.204, -2.91, 13.859], [-6.783, -11.964, 13.892], [-1.551, -2.065, 13.942], [-5.939, -6.181, 13.958], [-6.824, -3.691, 13.953], [-5.079, -0.473, 13.952], [-3.292, -5.368, 14.003], [-4.172, -11.2, 13.945], [-10.284, -10.339, 13.943], [-9.41, -4.523, 13.955], [-8.552, -6.976, 13.963], [-5.976, -10.321, 15.76], [-3.31, -1.266, 15.77], [-8.487, -11.114, 15.769], [-12.08, -9.504, 15.794], [-6.816, -7.851, 15.77], [-5.043, -4.523, 15.793], [-8.561, -2.874, 15.807], [-4.2, -7.063, 15.832], [-11.184, -11.977, 15.788], [-9.396, -8.68, 15.772], [-10.315, -6.186, 15.787], [-5.914, -2.09, 15.844], [-2.432, -3.699, 15.836], [-0.717, -0.469, 15.846], [-7.643, -5.337, 15.844], [-10.301, -10.321, 17.724], [-7.68, -9.496, 17.729], [-5.059, -8.676, 17.738], [-11.17, -7.85, 17.727], [-7.678, -1.252, 17.76], [-5.046, -0.422, 17.732], [-6.805, -11.964, 17.743], [-4.185, -11.141, 17.724], [-9.424, -4.543, 17.748], [-6.798, -3.723, 17.752], [-4.176, -2.898, 17.763], [-1.567, -2.078, 17.775], [-8.551, -7.019, 17.724], [-5.929, -6.199, 17.744], [-3.304, -5.372, 17.756], [-8.559, -11.14, 19.688], [-5.94, -10.322, 19.669], [-12.045, -9.494, 19.667], [-9.43, -8.662, 19.675], [-5.926, -2.072, 19.698], [-3.308, -1.246, 19.686], [-0.681, -0.431, 19.698], [-11.171, -11.964, 19.675], [-7.683, -5.377, 19.682], [-5.055, -4.552, 19.681], [-2.426, -3.73, 19.702], [-8.552, -2.901, 19.698], [-6.814, -7.844, 19.678], [-4.168, -7.018, 19.681], [-10.287, -6.2, 19.684], [-10.303, -10.32, 21.605], [-7.688, -9.493, 21.62], [-5.055, -8.669, 21.583], [-11.172, -7.848, 21.622], [-7.677, -1.255, 21.636], [-5.061, -0.433, 21.633], [-6.812, -11.965, 21.612], [-4.182, -11.141, 21.61], [-9.421, -4.543, 21.64], [-6.8, -3.721, 21.641], [-4.178, -2.901, 21.62], [-1.554, -2.073, 21.658], [-8.554, -7.018, 21.626], [-5.929, -6.195, 21.609], [-3.3, -5.369, 21.636]]}}], "notes_on_the_results": {"notes": ["in all of its cells the two crystals have mixed, so the interface isn't abrupt: the barrier there is that of the mixed layer found, and not of the contact's own crystal and face, and the interface energy includes the heat of that reaction, as far as this thin cell and short search let it go", "the search could add or remove atoms at the chemical potentials given, as if from a reservoir, and the interface energy includes what that gained; had the two crystals been their only source, with pure elements left over, the same cells would give 1.13 J/m², or less if those elements reacted in turn"]}, "run_times": ["structure search with the learned potential PET-MAD, 6 runs (154 to 215 atoms): 930 to 1,436 s each on 16 vCPUs (AMD EPYC, Intel Xeon).", "r²SCAN relaxation in our DFT code (167 atoms): 202 s on 16 vCPUs (AMD EPYC).", "r²SCAN single point in our DFT code (167 atoms): 830 s on 60 vCPUs (Intel Xeon).", "r²SCAN relaxation in our DFT code (204 atoms): 306 s on 60 vCPUs (AMD EPYC).", "r²SCAN single point in our DFT code (204 atoms): 151 s on 60 vCPUs (AMD EPYC)."]}